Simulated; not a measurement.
{"formula": "NaCa2IO6", "space_group": "P2_1/c", "property": "surface energy and band edges", "of": {"face": "(0 1 0)", "termination": "O, with O at 0.53 Å beneath it as cut"}, "method": {"name": "r²SCAN on a slab, with HSE06 for the band edges that are marked so", "program": "dft", "known_error": "In our tests on ten faces, ionisation energies were on average 0.4 eV off in HSE06 and 0.8 in r²SCAN, and up to 1.1 and 1.7 too low (MgO), and seven faces' affinities 0.3 and 0.4 eV off on average, and up to 0.9 and 1.2; the surface energy is untested."}, "notes": ["The band edges are the crystal's own, and leave out the face's states in the gap.", "The cut isn't flat, but goes round some atoms.", "The slab is bare and stoichiometric. A learned potential (PET-OMat) chose its cut and starting positions, from which r²SCAN relaxed it, with its middle held. A reconstruction may have been missed.", "The values leave out spin–orbit coupling.", "The remaining notes are on the crystal's structure and ground state.", "The gap in r²SCAN is typically 20 to 30% too narrow, by our tests."], "values": {"surface_energy_J_per_m2": 1.02, "ionisation_energy_eV": 7.05, "electron_affinity_eV": 3.34, "ionisation_energy_hse06_eV": 7.9, "electron_affinity_hse06_eV": 3.01, "gap_at_face_eV": 3.09, "filled_surface_states_above_valence_top_eV": 0.62, "tensile_surface_stress_averaged_over_directions_N_per_m": -0.3, "outer_atoms_move_out_from_slab_middle_A": {"O": -0.16}}, "structure": {"cell": {"a": 5.517, "b": 5.797, "c": 9.566, "beta": 124.07}, "sites": [["Na", "2a", 0, 0, 0], ["Ca", "4e", 0.2246, 0.0593, 0.7436], ["I", "2d", 0.5, 0, 0.5], ["O", "4e", 0.1769, 0.1749, 0.4543], ["O", "4e", 0.2636, 0.7333, 0.4276], ["O", "4e", 0.3933, 0.0565, 0.2789]], "relaxed_in": "r²SCAN", "starting_structure": "a calculated one from the Materials Project", "slab": {"atoms": 60, "thickness_A": 17.4, "surface_cell": {"a": 5.52, "b": 7.93, "gamma": 91.1}}}, "ground_state": {"method": "r²SCAN", "program": "dft", "energy_above_hull_meV_per_atom": 0, "magnetic_order": "none"}, "notes_on_the_results": {"notes": ["The cut breaks 13.7 Ca–O (2.36 to 2.66 Å) and 9.1 Na–O (2.27 to 2.36 Å) bonds per nm², besides 4.6 Ca–O (2.99 Å) contacts, for the two new faces together."]}, "run_times": {"this_property": ["The learned potential PET-OMat, first guess at the structure, which DFT may not use (20 atoms): 8 s on 4 vCPUs (Intel Xeon).", "The learned potential PET-OMat, screening and relaxations of candidate slabs, 3 runs (at most 128 atoms): from 95 s (1 face) to 10 min (14 faces) on 16 vCPUs, summing to 14 min.", "r²SCAN relaxation in a fixed cell, 6 runs (cell with vacuum): from 15 s (60 atoms, 9 k-points, 5 steps) to 4.3 min (200 atoms, 4 k-points, 8 steps) on 16 vCPUs, summing to 7.1 min.", "r²SCAN single point, 8 runs (cell with vacuum): from 17 s (60 atoms, 12 k-points) to 3.2 min (200 atoms, 4 k-points) on 16 vCPUs, summing to 7.3 min.", "r²SCAN single point, 5 runs: from 12 s (20 atoms, 60 k-points) to 69 s (40 atoms, 9 k-points, cell with vacuum) on 4 vCPUs (Intel Xeon), summing to 3.0 min.", "r²SCAN single point with band energies, 3 runs (cell with vacuum): from 96 s (60 atoms, 16 k-points, bands at 28 k-points) to 10 min (200 atoms, 4 k-points, bands at 14 k-points) on 16 vCPUs (Intel Xeon), summing to 14 min.", "r²SCAN single point with band energies, 2 runs (20 atoms, bands at 1 k-point): 16 s (24 k-points) and 19 s (36 k-points) on 4 vCPUs (Intel Xeon).", "HSE06 single point with band energies (20 atoms, 24 k-points, bands at 3 k-points): 24 s on 16 vCPUs (Intel Xeon).", "HSE06 single point, 3 runs (cell with vacuum): from 71 s (40 atoms, 9 k-points) to 6.6 min (120 atoms, 4 k-points) on 16 vCPUs (Intel Xeon), summing to 9.0 min.", "Together these used 14 vCPU-hours.", "These runs were for 4 cuts of its faces together."]}}